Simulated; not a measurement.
{"formula": "Ti2NiPdGe2", "space_group": "Pm", "property": "band gap", "method": {"name": "HSE06, without phonons or spin–orbit coupling, but for the values that name the coupling", "program": "dft", "known_error": "In our tests on eight compounds of Cr, Fe, Co or Ni without moments, HSE06's gap was always wider than the measured one, by 0.5 to 2.3 eV, about as much as it lay above plain r²SCAN's."}, "notes": ["Coordinates of k are in the reciprocal axes of the conventional cell."], "values": {"band_gap_eV": 0.57, "gap_type": "indirect", "valence_top_at": "Γ", "conduction_bottom_at": "zone-boundary point k = (0.5, 0.5, −0.5)", "least_direct_gap_eV": 0.72, "least_direct_gap_at": "Γ", "band_gap_with_spin_orbit_eV": 0.56}, "structure": {"cell": {"a": 7.089, "b": 4.067, "c": 13.54, "beta": 99.58}, "sites": [["Ti", "1a", 0, 0, 0], ["Ti", "1a", 0.2394, 0, 0.7492], ["Ti", "1a", 0.4872, 0, 0.502], ["Ti", "1a", 0.7451, 0, 0.2426], ["Ti", "1b", 0.0072, 0.5, 0.5049], ["Ti", "1b", 0.2447, 0.5, 0.2417], ["Ti", "1b", 0.5033, 0.5, 0.0045], ["Ti", "1b", 0.7641, 0.5, 0.7578], ["Ni", "1a", 0.1847, 0, 0.5657], ["Ni", "1a", 0.688, 0, 0.0619], ["Ni", "1a", 0.9416, 0, 0.8166], ["Ni", "1b", 0.1864, 0.5, 0.0605], ["Pd", "1a", 0.4318, 0, 0.309], ["Pd", "1b", 0.4379, 0.5, 0.8147], ["Pd", "1b", 0.6865, 0.5, 0.5671], ["Pd", "1b", 0.9358, 0.5, 0.3105], ["Ge", "1a", 0.1234, 0, 0.3822], ["Ge", "1a", 0.3708, 0, 0.1169], ["Ge", "1a", 0.6369, 0, 0.88], ["Ge", "1a", 0.8834, 0, 0.6318], ["Ge", "1b", 0.1202, 0.5, 0.879], ["Ge", "1b", 0.3634, 0.5, 0.6249], ["Ge", "1b", 0.6235, 0.5, 0.377], ["Ge", "1b", 0.8733, 0.5, 0.118]], "relaxed_in": "r²SCAN", "starting_structure": "a calculated one from the Open Quantum Materials Database"}, "ground_state": {"method": "r²SCAN", "program": "dft", "energy_above_hull_meV_per_atom": 48, "band_gap_eV": 0.42, "magnetic_order": "none"}, "notes_on_the_results": {"notes": ["The gap with spin–orbit coupling is HSE06's, less the 0.01 eV that the coupling takes from the gap in r²SCAN on this structure."]}, "run_times": {"this_property": ["HSE06 single point with band energies (24 atoms, 40 k-points, bands at 3 k-points): 78 s on 32 vCPUs (Intel Xeon).", "r²SCAN+SOC single point with band energies (24 atoms, 40 k-points, with a search for the band edges over many further k-points): 3.6 min on 16 vCPUs (AMD EPYC).", "Together these used 1.7 vCPU-hours.", "Of these, the runs added for a study of the band edges with spin–orbit coupling (methods run: r²SCAN+SOC) used 58 vCPU-minutes.", "A calculation may also rest on runs that weren't added for it."]}}